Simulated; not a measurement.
{"formula": "Mn2VO3(PO4)", "space_group": "Cm", "property": "dielectric response", "method": {"name": "r²SCAN+U (U = 1.7 eV on Mn and 1 eV on V) finite displacements for the vibrations and the Born charges, by forces and Berry phases, and HSE06 perturbation theory for the electronic permittivity, at 0 K, in its magnetic order", "program": "dft", "known_error": "In our tests of this method on magnetic insulators in which HSE06 gave a value, most of them with a U, the electronic permittivity was typically 5% from the measured one (12 crystals, whose mean errors reached 10%), and the static one typically 7% (15, many measured at room temperature, whose mean errors reached 21%)."}, "notes": ["Perturbation theory here doesn't take r²SCAN with spin, so the electronic permittivity is HSE06's, on the same structure.", "The indices and the reflectance, at normal incidence, hold well below the gap and above the vibrations, and the polarisability is by Clausius and Mossotti's relation. A single permittivity is a mean over directions, and the single index and the reflectance follow from the mean electronic permittivity. The principal indices are listed lowest first, and the birefringence is their spread.", "Tensors have x along a and y in the plane of a and b, and a Born tensor is that of the atom at its site's listed position, with a row for each direction of the field. An element's sites are numbered in the structure's order.", "The listed frequencies are harmonic, at Γ and transverse, with each degenerate set given once. Stability away from Γ wasn't calculated.", "The static permittivity is for a cell that keeps its shape, so it leaves out any part from a piezoelectric strain.", "The remaining notes are on the crystal's structure and ground state.", "In our tests on oxides of divalent Mn or Ni, the gap in r²SCAN with a U was mostly too narrow, by up to 1.8 eV.", "r²SCAN+U can choose the wrong magnetic order, or give one to a crystal that really has none."], "structure": {"cell": {"a": 6.581, "b": 8.641, "c": 4.781, "beta": 102.82}, "sites": [["Mn", "4b", 0, 0.1919, 0], ["V", "2a", 0.2712, 0, 0.5934], ["P", "2a", 0.7306, 0, 0.4071], ["O", "2a", 0.1245, 0, 0.2522], ["O", "2a", 0.5298, 0, 0.5276], ["O", "2a", 0.9106, 0, 0.6767], ["O", "4b", 0.2325, 0.3537, 0.2259], ["O", "4b", 0.2649, 0.1647, 0.7868]], "relaxed_in": "r²SCAN+U (U = 1.7 eV on Mn and 1 eV on V)", "starting_structure": "a calculated one from the Materials Project"}, "values": {"static_permittivity": 10.9, "electronic_permittivity": 3.95, "ionic_permittivity": 6.91, "refractive_index": 1.99, "principal_refractive_indices": [1.939, 2.002, 2.023], "birefringence": 0.083, "reflectance_below_the_gap": 0.109, "electronic_polarisability_Å3_per_formula_unit": 15.7, "static_permittivity_tensor": [[12.8, 0, -2.3], [0, 9.32, 0], [-2.3, 0, 10.5]], "electronic_permittivity_tensor": [[3.77, 0, 0.05], [0, 4.01, 0], [0.05, 0, 4.08]], "born_charges_e": [{"site": "Mn", "mean": 2.54, "tensor": [[2.46, -0.02, 0.06], [-0.25, 2.59, 0.02], [0.05, -0.24, 2.57]]}, {"site": "V", "mean": 4.3, "tensor": [[4.73, 0, 0.01], [0, 3.66, 0], [-0.67, 0, 4.5]]}, {"site": "P", "mean": 4.33, "tensor": [[5.13, 0, -0.37], [0, 3.84, 0], [-0.4, 0, 4.02]]}, {"site": "O1", "mean": -2.02, "tensor": [[-1.39, 0, -0.85], [0, -1.02, 0], [-0.88, 0, -3.64]]}, {"site": "O2", "mean": -2.32, "tensor": [[-4.85, 0, 1.13], [0, -0.83, 0], [1.46, 0, -1.27]]}, {"site": "O3", "mean": -2.02, "tensor": [[-2.36, 0, -0.82], [0, -1.56, 0], [-0.49, 0, -2.16]]}, {"site": "O4", "mean": -1.95, "tensor": [[-1.79, 0.15, 0.26], [0.1, -2.23, -0.79], [0.09, -0.91, -1.85]]}, {"site": "O5", "mean": -1.72, "tensor": [[-1.3, 0.05, 0.13], [0.2, -2.41, -1.24], [0.35, -1.13, -1.45]]}], "infrared_active_frequencies_cm-1": [117, 133, 155, 156, 163, 183, 189, 192, 225, 260, 281, 307, 311, 313, 360, 370, 391, 395, 438, 464, 526, 543, 634, 790, 821, 823, 944, 1010, 1030, 1038], "permittivity_that_each_adds": [0.37, 0.29, 0.03, 0.33, 0.51, 0.89, 0.02, 0.1, 1.1, 0.46, 0.06, 0.91, 0.03, 0.1, 0.02, 0.01, 0.03, 0.16, 0.15, 0.0, 0.03, 0.05, 0.04, 0.12, 0.27, 0.31, 0.16, 0.09, 0.15, 0.1], "other_optical_frequencies_cm-1": [], "highest_polar_longitudinal_frequency_cm-1": 1131}, "ground_state": {"method": "r²SCAN+U", "program": "dft", "energy_above_hull_meV_per_atom": 0, "magnetic_order": "ferromagnetic"}, "notes_on_the_results": {"notes": ["Of the 6.91 that the ions add to the mean permittivity, 1.10 comes from the vibration at 225 cm⁻¹ (kinetic energy 45% O, 36% Mn and 11% P), 0.91 from that at 307 cm⁻¹ (58% O and 36% V) and 0.89 from that at 183 cm⁻¹ (61% Mn and 27% O). The lowest vibration that adds 0.1 or more is at 117 cm⁻¹ (65% O and 33% Mn), and adds 0.37. The polar vibrations' mean frequency, weighted by what each adds and taken over inverse squares, is 213 cm⁻¹.", "The lowest optical vibration's kinetic energy is 65% O and 33% Mn, and the highest one's 58% O and 42% P.", "For comparison, the crystal was relaxed again and calculated wholly in PBEsol, with a U of 3.9 eV on Mn and 2.4 eV on V. Its volume there is 0.2% larger. Its gap on the k-mesh is then 1.72 eV. That gives a mean electronic permittivity of 4.52 and a static one of 12.1, with the lowest vibration at 120 cm⁻¹. That relaxation, and any run in PBEsol with phonons or Berry phases, count in this record's times, but not in its values."]}, "run_times": {"this_property": ["r²SCAN+U finite-difference Γ-point phonons with their ground state (11 atoms, 120 k-points, spin-polarised): 3.2 min on 16 vCPUs (AMD EPYC).", "r²SCAN+U single point with Berry-phase polarisation, 39 runs (11 atoms, 6×6×6 k-mesh, spin-polarised): 11 to 26 s each on 16 vCPUs, summing to 11 min.", "HSE06 single point (11 atoms, 36 k-points, spin-polarised): 29 s on 16 vCPUs (AMD EPYC).", "HSE06 DFPT permittivity and Born charges with their ground state (11 atoms, 36 k-points, further k-points of its own for the field's response, spin-polarised): 3.8 min on 16 vCPUs (AMD EPYC).", "PBEsol+U single point, 2 runs (11 atoms, spin-polarised): 13 s (80 k-points) and 28 s (288 k-points) on 4 vCPUs (AMD EPYC).", "PBEsol+U relaxation (11 atoms, 80 k-points, spin-polarised, 7 steps): 33 s on 4 vCPUs (AMD EPYC).", "PBEsol+U single point with band energies, 2 runs (11 atoms, 288 k-points, spin-polarised): 18 s (bands at 146 k-points) and 18 s (bands at 31 k-points) on 16 vCPUs (AMD EPYC).", "PBEsol+U single point with band energies (11 atoms, 288 k-points, bands at 10 k-points, spin-polarised): 28 s on 4 vCPUs (AMD EPYC).", "PBEsol+U DFPT Γ-point phonons, permittivity and Born charges with their ground state (11 atoms, 120 k-points, further k-points of its own for the field's response, spin-polarised): 68 s on 16 vCPUs (AMD EPYC).", "Together these used 5.6 vCPU-hours."]}}